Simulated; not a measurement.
{"material": "amorphous Ge₃₇Te₃₉Se₂₄", "family": "selector and phase-change alloys", "design": {"base": "Ge", "second": "Te", "second_percent": 39, "third": "Se", "third_percent": 24, "fourth": null, "fourth_percent": 0}, "nominal_atomic_percent": {"Ge": 37.0, "Se": 24.0, "Te": 39.0}, "method": "One cell of this glass, which learned potentials quenched from the melt and DFT then relaxed. One cell's values scatter about the glass's. The melts were cooled under a load, which was chosen to bring six trial glasses near their measured densities. So fast a quench leaves more disorder than a real glass has, and the composition may really crystallise or unmix. VASP then calculated the cells in r²SCAN+rVV10 at one k-point, without spin. A cell counts as relaxed if no force is over 0.15 eV/Å. A learned potential proposes how the ions follow a strain or a field, and directions in which it slides are pinned. That can leave one cell's modulus a fifth too high. The moduli are Voigt's averages, an upper bound. Neighbours are counted within 0.4 Å of the sum of their covalent radii but not across four-membered rings, and their means are over the atoms. The mean bond length averages each kind of bond's median. The formation energy is from the elements' crystals and molecules, whose runs had their own cutoff and k-meshes, with no correction. The electrons' responses are plain r²SCAN's. The spectrum is of independent electrons on a finer mesh, with the empty bands raised by HSE06's shift. Tauc's line is fitted where α is 100,000 to 400,000 per cm. The index is at 1550 nm, from that spectrum alone. The index leaves out the defects' absorption, below the Tauc gap or under 0.25 eV in r²SCAN. A nearly gapless cell's index can be a fifth from the others'.", "check_against_measurements": {"summary": "Against measurements on chalcogenide films and glasses, this method's mean error, and its root-mean-square error in a change, were: density 3% low and 4% (32 cases, and 1 with no value); Young's modulus 14% low and 20% (32 cases); index 7% high and 11% (18 cases); dielectric constant κ 4% high and 24% (8 cases, and 2 with no value); Tauc gap 22% low and 29% (27 cases). Over amorphous materials of all sorts, they were 1% high and 2% for 50 bond lengths, and 1% high and 13% for 53 coordination numbers. Between like materials the Tauc gap did no better than predicting no change. There were too few cases to judge dielectric constant κ. No formation energy or thermal conductivity was compared.", "properties": {"density": {"bar": "met", "least_change_taken_as_resolved": "10%"}, "Young's modulus": {"bar": "missed, with an error in a change of 20%, against a bar of 13% and 44% for predicting no change", "least_change_taken_as_resolved": "22%"}, "refractive index": {"bar": "missed, with an error in a change of 11%, against a bar of 3.5% and 22% for predicting no change", "least_change_taken_as_resolved": "13%"}, "mean bond length": {"bar": "missed, with an error in a change of 2.7% among films, against a bar of 2% and 22% for predicting no change", "least_change_taken_as_resolved": "4%"}, "mean coordination number": {"bar": "missed, with an error in a change of 13% (15% among films), against a bar of 10% and 69% for predicting no change", "least_change_taken_as_resolved": "17%"}}, "failed": {"Tauc gap, between like materials": "an error in a change of 29%, against a bar of 9% and 24% for predicting no change"}}, "atoms_in_the_cell": {"Ge": 37, "Se": 24, "Te": 39}, "density_g_per_cm3": 5.096, "youngs_modulus_gpa": 24.412, "mean_coordination": 2.74, "mean_bond_length_angstrom": 2.558, "formation_energy_ev_per_atom": -0.043, "refractive_index": 3.778, "tauc_gap_ev": 0.848, "bulk_modulus_gpa": 17.542, "shear_modulus_gpa": 9.626, "hse06_gap_between_levels_at_gamma_ev": 0.752, "failures": ["It gave no response to a field. Its ε∞ was very uneven or far too large, as a level in the gap can make it, and is left out."], "structure_from_the_learned_potential": {"cubic_cell_side_angstrom": 14.423, "positions_angstrom": {"Ge": [[2.974, 4.66, 6.893], [8.766, 3.583, 13.772], [13.651, 10.803, 2.037], [11.068, 2.908, 2.856], [1.219, 7.399, 5.479], [12.66, 4.984, 6.507], [7.325, 9.857, 1.415], [0.523, 2.558, 2.31], [6.273, 1.301, 3.511], [12.6, 1.881, 13.965], [3.829, 5.024, 1.138], [2.635, 0.458, 3.11], [5.158, 11.826, 3.692], [0.549, 10.626, 11.816], [4.756, 7.707, 13.089], [6.547, 10.714, 11.312], [8.634, 5.383, 6.331], [12.92, 8.402, 10.828], [8.374, 2.71, 3.624], [11.491, 9.096, 6.801], [1.11, 7.542, 0.166], [1.706, 13.167, 9.167], [5.031, 4.251, 13.37], [9.368, 12.616, 6.869], [5.553, 1.887, 14.059], [12.754, 12.212, 5.885], [10.076, 11.207, 3.691], [2.27, 11.388, 5.854], [1.374, 1.739, 7.064], [6.11, 6.012, 7.931], [7.427, 13.696, 9.173], [9.985, 1.073, 11.345], [13.188, 1.14, 10.393], [4.723, 1.327, 10.827], [1.865, 2.302, 13.011], [11.021, 9.074, 0.851], [13.108, 14.094, 2.489]], "Se": [[11.586, 11.352, 0.696], [8.302, 5.547, 8.731], [4.577, 1.82, 1.849], [14.207, 0.063, 8.441], [1.672, 4.433, 14.37], [0.288, 0.593, 0.748], [7.395, 13.955, 6.798], [12.574, 11.192, 7.968], [12.631, 10.674, 11.455], [2.01, 11.013, 8.211], [9.314, 8.968, 2.587], [4.603, 11.778, 5.994], [1.133, 3.91, 8.199], [5.745, 9.588, 3.157], [4.99, 3.901, 7.853], [1.587, 12.769, 11.481], [6.683, 6.629, 5.715], [12.388, 10.378, 4.389], [3.195, 7.014, 6.749], [11.009, 13.823, 5.576], [7.862, 1.472, 0.025], [10.681, 3.254, 12.453], [3.632, 7.522, 0.891], [5.634, 12.244, 9.699]], "Te": [[11.558, 4.823, 9.038], [1.113, 8.527, 10.207], [0.684, 13.363, 5.197], [12.889, 4.139, 1.229], [4.975, 7.804, 9.412], [7.237, 4.934, 12.18], [11.18, 1.922, 8.887], [13.018, 8.04, 2.082], [7.665, 12.288, 0.483], [8.734, 11.512, 12.459], [4.342, 1.07, 5.251], [3.585, 3.661, 11.233], [4.405, 10.349, 12.715], [8.395, 2.824, 6.24], [10.672, 6.375, 5.156], [2.877, 3.741, 4.452], [1.263, 10.255, 14.242], [13.325, 1.72, 4.395], [13.803, 7.343, 7.28], [9.551, 5.05, 1.37], [8.828, 10.257, 6.024], [1.689, 6.491, 12.086], [10.25, 7.793, 13.127], [1.769, 9.514, 4.108], [3.61, 0.452, 8.572], [10.809, 0.646, 1.382], [7.215, 7.835, 14.264], [7.185, 1.724, 10.085], [4.588, 14.215, 12.891], [12.281, 13.979, 12.178], [12.856, 6.754, 12.808], [7.163, 4.911, 2.707], [0.88, 5.64, 3.64], [10.922, 7.863, 9.305], [14.152, 3.218, 11.57], [7.291, 13.282, 3.424], [3.283, 12.495, 2.089], [9.798, 12.628, 9.427], [7.516, 8.631, 10.121]]}}, "structure_relaxed_by_dft": {"cubic_cell_side_angstrom": 14.604, "positions_angstrom": {"Ge": [[3.089, 4.714, 7.09], [8.803, 3.773, 13.824], [13.864, 10.895, 2.025], [11.079, 2.506, 2.684], [1.283, 7.434, 5.644], [12.802, 4.983, 6.584], [7.388, 9.944, 1.472], [0.313, 2.709, 2.343], [6.638, 1.279, 3.469], [12.726, 1.828, 14.07], [3.561, 5.141, 1.172], [2.961, 0.686, 3.145], [5.21, 12.06, 3.734], [0.602, 10.779, 11.913], [4.697, 7.734, 13.415], [6.675, 10.743, 11.501], [8.779, 5.432, 6.441], [13.107, 8.543, 10.893], [8.593, 2.928, 3.631], [11.685, 9.175, 6.853], [1.002, 7.689, 0.032], [1.725, 13.31, 9.246], [4.98, 4.475, 13.551], [9.467, 12.675, 6.999], [5.602, 2.076, 14.239], [12.832, 12.342, 5.922], [10.19, 11.321, 3.679], [2.16, 11.577, 5.879], [1.63, 1.718, 7.273], [6.26, 6.044, 8.108], [7.526, 13.754, 9.383], [10.108, 1.216, 11.405], [13.436, 1.172, 10.53], [4.744, 1.34, 11.063], [1.87, 2.401, 13.264], [11.223, 9.189, 0.83], [13.263, 14.164, 2.368]], "Se": [[11.811, 11.458, 0.653], [8.474, 5.518, 8.838], [4.877, 2.092, 1.959], [14.471, 0.132, 8.531], [1.445, 4.569, 14.522], [0.247, 0.682, 0.75], [7.485, 14.017, 7.001], [12.703, 11.323, 8.019], [12.85, 10.793, 11.61], [1.952, 11.159, 8.247], [9.481, 9.075, 2.577], [4.472, 12.091, 6.014], [1.234, 3.875, 8.352], [5.825, 9.81, 3.268], [5.097, 3.939, 8.082], [1.553, 12.976, 11.566], [6.768, 6.594, 5.841], [12.543, 10.537, 4.367], [3.227, 7.08, 7.019], [11.056, 13.954, 5.703], [7.938, 1.683, 14.577], [10.761, 3.35, 12.577], [3.435, 7.636, 1.003], [5.712, 12.345, 9.97]], "Te": [[11.719, 4.865, 9.128], [1.184, 8.661, 10.269], [0.541, 13.565, 5.258], [12.756, 4.127, 1.427], [5.131, 7.793, 9.664], [7.199, 5.125, 12.301], [11.455, 1.969, 9.001], [13.225, 8.155, 2.111], [7.794, 12.344, 0.48], [8.88, 11.495, 12.693], [4.718, 1.243, 5.269], [3.578, 3.704, 11.411], [4.475, 10.424, 12.867], [8.637, 2.843, 6.227], [10.816, 6.442, 5.27], [3.03, 3.801, 4.634], [1.37, 10.437, 14.349], [13.129, 1.643, 4.305], [13.99, 7.333, 7.404], [9.607, 5.296, 1.19], [8.984, 10.342, 6.012], [1.697, 6.636, 12.07], [10.5, 7.967, 13.212], [1.771, 9.568, 4.245], [3.745, 0.351, 8.785], [10.864, 0.331, 1.204], [7.173, 7.87, 14.585], [7.215, 1.645, 10.276], [4.639, 14.461, 13.2], [12.323, 14.204, 12.261], [12.974, 6.771, 12.827], [7.324, 5.039, 2.661], [0.993, 5.702, 3.761], [11.099, 7.972, 9.364], [14.326, 3.24, 11.799], [7.449, 13.4, 3.546], [3.431, 12.849, 2.082], [9.927, 12.689, 9.56], [7.695, 8.734, 10.197]]}}, "run_times": ["melt and quench on a learned NEP in LAMMPS, and an anneal on PET-MAD-S 1.6, 6 runs (100 atoms): 980 to 1,042 s each on 4 vCPUs (AMD EPYC).", "r²SCAN+rVV10 relaxation in VASP, 6 runs (100 atoms): 340 to 2,039 s each on 16 vCPUs (AMD EPYC, Intel Xeon).", "r²SCAN response to a field in VASP, 4 runs (100 atoms): 2,174 to 3,282 s each on 16 vCPUs (AMD EPYC, Intel Xeon).", "r²SCAN+rVV10 force constants in VASP, 3 runs (100 atoms): 490 to 536 s each on 16 vCPUs (AMD EPYC, Intel Xeon).", "r²SCAN+rVV10 elastic constants in VASP, 6 runs (100 atoms): 859 to 1,523 s each on 16 vCPUs (AMD EPYC, Intel Xeon).", "HSE06 levels in VASP, 4 runs (100 atoms): 156 to 259 s each on 16 vCPUs (AMD EPYC).", "r²SCAN optical spectrum in VASP, 4 runs (100 atoms): 583 to 807 s each on 16 vCPUs (AMD EPYC).", "r²SCAN+rVV10 force constants in VASP, with no result: 373 s on 16 vCPUs (AMD EPYC)."]}